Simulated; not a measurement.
{"formula": "Y4PtZn2Al", "space_group": "R-3m", "property": "Bader charges", "method": {"name": "r²SCAN, with Bader's analysis of the density", "program": "our DFT code", "known_error": "In our tests on over 100 crystals, our DFT code's and VASP's mean charges of an element differed by 0.01 e in the median, and by about 0.3 e at most, in perchlorates, where our DFT code's match a calculation with all the electrons."}, "notes": ["Sites are numbered by element in the order of the structure's list, and are given only where an element's atoms differ by 0.05 e or more.", "A Bader charge is not an oxidation state: in a salt it's usually smaller, and in an alloy it also counts how the atoms share the space.", "Our own script averages the atoms' charges, and gives any maximum of the density on a bond between two like atoms of a non-metal or metalloid to those atoms.", "Electrons between the atoms, as in an electride, count as an atom's unless the density has a maximum there.", "The values leave out spin–orbit coupling."], "structure": {"cell": {"a": 5.026, "c": 24.531}, "sites": [["Y", "6c", 0, 0, 0.12], ["Y", "6c", 0, 0, 0.3709], ["Pt", "3a", 0, 0, 0], ["Zn", "6c", 0, 0, 0.2431], ["Al", "3b", 0, 0, 0.5]], "relaxed_in": "r²SCAN", "starting_structure": "a calculated one from the Alexandria database"}, "values": {"mean_charges_e": {"Y": 1.53, "Pt": -2.46, "Zn": -1.15, "Al": -1.37}, "charges_of_unlike_sites_e": {"Y1": 1.48, "Y2": 1.59}, "mean_basin_volumes_Å3": {"Y": 16.6, "Pt": 33.7, "Zn": 24.8, "Al": 29.2}}, "ground_state": {"method": "r²SCAN", "program": "our DFT code", "energy_above_hull_meV_per_atom": 24, "magnetic_order": "none"}, "run_times": {"this_property": ["Our DFT code, r²SCAN single point with Bader charges (8 atoms, 500 k-points): 24 s on 4 vCPUs (AMD EPYC)."]}}